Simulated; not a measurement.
{"formula": "Na2Pb3Br8", "space_group": "C2/m", "property": "refractive index and optical absorption", "method": {"name": "r²SCAN with spin–orbit coupling, by independent particles, with the shift that would give HSE06's gap without the coupling, and without excitons, local fields or phonons", "program": "dft", "known_error": "In our tests it missed 15 measured gaps of compounds of Tl, Pb or Bi by 0.4 eV on average, mostly too low, and eight refractive indices were 4% too high."}, "notes": ["Each transition is smeared by 0.1 eV, which limits how well an onset is placed.", "In our tests on five halides of Tl or Pb, HSE06's gap with the coupling was 0.4 to 1.0 eV narrower than the measured one.", "The remaining notes are on the crystal's structure and ground state.", "Without spin–orbit coupling, the gap in r²SCAN+rVV10 of a halide of Tl or Pb is typically about 10% too narrow.", "With spin–orbit coupling a gap in r²SCAN+rVV10 is usually too narrow, so it needn't be nearer the real one than the gap without."], "caution": "The crystal's structure or ground state is in some doubt; see the notes after the results.", "values": {"refractive_index_at_long_wavelengths": 2.09, "electronic_permittivity": 4.36, "refractive_index_at_589_nm": 2.21, "refractive_index_at_589_nm_by_polarisation": {"at 32° from a": 2.2, "along b": 2.21, "at 33° from c": 2.21}, "birefringence_at_long_wavelengths": 0.007, "birefringence_at_589_nm": 0.011, "abbe_number": 12, "onset_of_direct_absorption_at_1_per_μm_eV": 3.27, "onset_above_band_gap_eV": 0.04, "onset_of_direct_absorption_at_10_per_μm_eV": 3.65, "direct_absorption_at_589_nm_per_μm": 0, "efficiency_of_an_ideal_solar_cell_0.5_μm_thick_by_direct_absorption_percent": 2.4}, "structure": {"cell": {"a": 13.55, "b": 8.687, "c": 7.422, "beta": 91.28}, "sites": [["Na", "4i", 0.2793, 0, 0.989], ["Pb", "2a", 0, 0, 0], ["Pb", "4h", 0, 0.2531, 0.5], ["Br", "4i", 0.1347, 0, 0.3278], ["Br", "4i", 0.3784, 0, 0.6498], ["Br", "8j", 0.1342, 0.2347, 0.8334]], "relaxed_in": "r²SCAN+rVV10", "starting_structure": "a calculated one from the Alexandria database"}, "ground_state": {"method": "r²SCAN+rVV10", "program": "dft", "energy_above_hull_meV_per_atom": 49, "magnetic_order": "none"}, "notes_on_the_results": {"notes": ["Every transition is moved up by 0.40 eV, which without the coupling would make the least direct gap 3.81 eV, as in HSE06. The coupling narrows r²SCAN's least direct gap by 0.58 eV, to 2.83 eV, which the shift makes 3.23 eV. It narrows r²SCAN's band gap by 0.58 eV, and the same change turns the 3.81 eV in HSE06 into 3.23 eV.", "The polarisations' onsets lie close together: their spread, from where one reaches 1 per μm to where all do, is 0.04 eV.", "Up to 10 eV, the mean ε₂, smoothed by 0.1 eV, has peaks of 6.3 at 5.1 eV and 6.0 at 6.3 eV.", "Without the coupling, by the same functional and shift, absorption would reach 1 per μm at 3.95 eV, which is 0.14 eV above its band gap of 3.81 eV; the spread between polarisations would be 0.37 eV; the index at 589 nm would be 2.13; the Abbe number would be 16.5; a film's efficiency would be 0.1%.", "The remaining notes are on the crystal's structure and ground state.", "The crystal's relaxation moved far from the starting structure."]}, "run_times": {"this_property": ["r²SCAN single point, 2 runs (13 atoms): 8 s (24 k-points) and 18 s (90 k-points) on 4 vCPUs (Intel Xeon).", "r²SCAN single point with band energies, 2 runs (13 atoms, 24 k-points): 10 s (bands at 35 k-points) and 15 s (bands at 66 k-points) on 16 vCPUs (Intel Xeon).", "HSE06 single point with band energies (13 atoms, 18 k-points, bands at 4 k-points): 12 s on 16 vCPUs (AMD EPYC).", "r²SCAN+SOC single point with band energies (13 atoms, 24 k-points, with a search for the band edges over many further k-points): 17 s on 16 vCPUs (Intel Xeon).", "r²SCAN+SOC single point with independent-particle optics (13 atoms, 80 k-points, 640-point k-mesh for the optics, 266 bands): 15 min on 16 vCPUs (Intel Xeon).", "r²SCAN single point with independent-particle optics (13 atoms, 80 k-points, 640-point k-mesh for the optics, 133 bands): 70 s on 16 vCPUs (Intel Xeon).", "r²SCAN single point with independent-particle optics (13 atoms, 48 k-points, 12-point k-mesh for the optics, 133 bands, k·p interpolation between the k-points): 2.2 min on 4 vCPUs (Intel Xeon).", "Together these used 4.7 vCPU-hours."]}}